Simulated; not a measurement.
{"formula": "Cu2FeSnSe4", "space_group": "I-42m", "property": "surface energy and band edges", "of": {"face": "(1 1 2)", "terminations": ["3 Se, with Se at 0.18 Å beneath it as cut", "Cu2FeSn, with Se at 0.69 Å beneath it as cut"]}, "method": {"name": "r²SCAN on a slab", "program": "dft"}, "notes": ["The cut breaks 3.6 Cu–Se (2.41 Å), 1.8 Fe–Se (2.44 Å) and 1.8 Sn–Se (2.60 Å) bonds per nm², for the two new faces together.", "The slab's two sides differ, so its energy and stress are their means, and any pair of numbers is in the order of the terminations.", "The slab is bare and stoichiometric. A learned potential (PET-OMat) chose its cut.", "The values leave out spin–orbit coupling.", "The remaining notes are on the crystal's structure and ground state.", "r²SCAN can choose the wrong magnetic order, or give one to a crystal that really has none."], "caution": "Some of these results are doubtful; see the notes after them.", "values": {"mean_surface_energy_J_per_m2": null, "ionisation_energy_eV": null, "electron_affinity_eV": null}, "structure": {"cell": {"a": 5.731, "c": 11.198}, "sites": [["Cu", "4d", 0, 0.5, 0.25], ["Fe", "2a", 0, 0, 0], ["Sn", "2b", 0, 0, 0.5], ["Se", "8i", 0.238, 0.238, 0.1334]], "relaxed_in": "r²SCAN", "starting_structure": "a calculated one from the Materials Project", "slab": {"atoms": 48, "thickness_A": 19.7, "surface_cell": {"a": 6.91, "b": 8.11, "gamma": 90.0}}}, "ground_state": {"method": "r²SCAN", "program": "dft", "energy_above_hull_meV_per_atom": 28, "magnetic_order": "antiferromagnetic"}, "notes_on_the_results": {"notes": ["As cut, the slab seems to have an electric field inside, from a polar cut or from charge that passes between its sides, and it wasn't relaxed. Another termination of this face needn't have one. Such a field tilts a slab's levels, and makes its energy depend on its thickness. So its figures are unreliable, and none is given as a value.", "The remaining notes are on the crystal's structure and ground state.", "Without a U, the gap in r²SCAN of a compound with moments on an open d shell can be several times too narrow."], "on_the_method": {"known_error": "None applies, since it gives no value."}}, "run_times": {"this_property": ["The learned potential PET-OMat, first guess at the structure, which DFT may not use (16 atoms): 9 s on 4 vCPUs (AMD EPYC).", "The learned potential PET-OMat, screening and relaxations of candidate slabs, 4 runs (at most 96 atoms): from 59 s (1 face) to 6.3 min (13 faces) on 16 vCPUs, summing to 11 min.", "r²SCAN relaxation in a fixed cell, 14 runs (spin-polarised, cell with vacuum): from 71 s (32 atoms, 9 k-points, 5 steps) to 14 min (64 atoms, 8 k-points, 17 steps) on 16 vCPUs (AMD EPYC), summing to 89 min.", "r²SCAN relaxation in a fixed cell (96 atoms, 18 k-points, spin-polarised, cell with vacuum, 8 steps): 15 min on 32 vCPUs (AMD EPYC).", "r²SCAN single point, 34 runs (spin-polarised): from 28 s (32 atoms, 4 k-points, cell with vacuum) to 15 min (96 atoms, 15 k-points, cell with vacuum) on 16 vCPUs (AMD EPYC), summing to 2.5 h.", "r²SCAN single point, 2 runs (96 atoms, 40 k-points, spin-polarised, cell with vacuum): 15 to 27 min each on 32 vCPUs.", "r²SCAN single point with band energies, 3 runs (spin-polarised, cell with vacuum): from 3.1 min (48 atoms, 16 k-points, bands at 20 k-points) to 20 min (128 atoms, 9 k-points, bands at 14 k-points) on 16 vCPUs (AMD EPYC), summing to 30 min.", "r²SCAN single point with band energies, 2 runs (16 atoms, bands at 1 k-point, spin-polarised): 32 s (3×3×3 k-mesh) and 61 s (64 k-points) on 4 vCPUs (AMD EPYC).", "HSE06 single point with band energies (16 atoms, 3×3×3 k-mesh, bands at 5 k-points, spin-polarised): 1.8 min on 16 vCPUs (AMD EPYC).", "HSE06 single point, 4 runs (spin-polarised, cell with vacuum): from 3.1 min (32 atoms, 4 k-points) to 18 min (48 atoms, 6 k-points) on 16 vCPUs (AMD EPYC), summing to 46 min.", "HSE06 single point (64 atoms, 6 k-points, spin-polarised, cell with vacuum): 9.7 min on 32 vCPUs (AMD EPYC).", "Together these used 123 vCPU-hours.", "These runs were for 7 cuts of its faces together."]}}